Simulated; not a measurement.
{"formula": "Li5GaO4", "space_group": "Pmmn", "property": "band gap", "method": {"name": "HSE06, without phonons or spin–orbit coupling, but for the values that name the coupling", "program": "dft", "known_error": "In our tests on crystals other than halides to which it gave 4 to 6 eV, HSE06 missed 14 measured band gaps by 0.4 eV on average, nearly always too narrow, and 28 edges of absorption by as much, either way."}, "caution": "The crystal's structure or ground state is in some doubt; see the notes after the results.", "structure": {"origin_choice": 2, "cell": {"a": 6.333, "b": 6.494, "c": 4.634}, "sites": [["Li", "2a", 0.25, 0.25, 0.2123], ["Li", "8g", 0.01, 0.5522, 0.2528], ["Ga", "2b", 0.25, 0.75, 0.7729], ["O", "4e", 0.25, 0.5098, 0.9911], ["O", "4f", 0.5048, 0.25, 0.4408]], "relaxed_in": "r²SCAN", "starting_structure": "a guess, made by putting other elements into another crystal's structure, and relaxing or resizing it with learned potentials"}, "values": {"band_gap_eV": 5.77, "gap_type": "direct", "valence_top_at": "Γ", "conduction_bottom_at": "Γ", "least_direct_gap_eV": 5.77, "band_gap_with_spin_orbit_eV": 5.77}, "ground_state": {"method": "r²SCAN", "program": "dft", "energy_above_hull_meV_per_atom": 11, "band_gap_eV": 4.7, "magnetic_order": "none"}, "notes_on_the_results": {"notes": ["Spin–orbit coupling doesn't change the gap in r²SCAN on this structure, and so is taken not to change HSE06's.", "The remaining notes are on the crystal's structure and ground state.", "The crystal lies 11 meV per atom above another structure of this formula, a measured one (COD 1528895) in space group Pbca."]}, "run_times": {"this_property": ["HSE06 single point with band energies (20 atoms, 36 k-points, bands at 5 k-points): 15 s on 16 vCPUs (Intel Xeon).", "r²SCAN+SOC single point with band energies (20 atoms, 48 k-points, with a search for the band edges over many further k-points): 9 s on 16 vCPUs (Intel Xeon).", "Together these used 6.4 vCPU-minutes.", "Of these, the runs added for a study of the band edges with spin–orbit coupling (methods run: r²SCAN+SOC) used 2.4 vCPU-minutes.", "A calculation may also rest on runs that weren't added for it."]}}